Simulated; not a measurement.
{"formula": "C12H18O5", "space_group": "Pc", "property": "effective masses", "method": {"name": "r²SCAN+rVV10 without spin–orbit coupling or phonons, as the bare bands' conductivity masses, averaged over each edge's carriers at 300 K", "program": "The DFT code and BoltzTraP2 26.3.1"}, "notes": ["A carrier's mass is the harmonic mean over directions.", "The distance to the next band is the least at one k-point, among the states within 0.1 eV of the edge.", "Values are capped at 50 mₑ. A heavier mass is only rough, and the interpolation's noise can make it far too light.", "The remaining notes are on the crystal's structure and ground state.", "In a crystal of molecules, the gap in r²SCAN+rVV10 was typically 35 to 45% narrower than by G₀W₀ in our tests."], "values": {"electron_mass_mₑ": 8.2, "electron_masses_by_direction_mₑ": {"at 8° from the normal to the bc plane": 3.5, "at 8° from c": 14, "along b": "over 50"}, "electron_density_of_states_mass_mₑ": 7.5, "effective_density_of_conduction_states_at_300_K_per_cm3": 5.2e+20, "conduction_bottom_at": "Γ", "distance_to_the_next_conduction_band_eV": 0.01, "hole_mass_mₑ": 6.3, "hole_masses_by_direction_mₑ": {"at 13° from c": 3.0, "at 13° from the normal to the bc plane": 9.0, "along b": 31}, "hole_density_of_states_mass_mₑ": 6.2, "effective_density_of_valence_states_at_300_K_per_cm3": 3.9e+20, "valence_top_at": "Γ", "distance_to_the_next_valence_band_eV": 0.0}, "structure": {"cell": {"a": 7.461, "b": 8.57, "c": 11.672, "beta": 129.67}, "sites": [["C", "2a", 0, 0.0088, 0], ["C", "2a", 0.0107, 0.2665, 0.1116], ["C", "2a", 0.0318, 0.1056, 0.904], ["C", "2a", 0.0604, 0.3475, 0.0154], ["C", "2a", 0.2379, 0.0553, 0.6346], ["C", "2a", 0.232, 0.4809, 0.097], ["C", "2a", 0.3833, 0.1307, 0.6024], ["C", "2a", 0.6218, 0.3865, 0.0255], ["C", "2a", 0.7598, 0.2253, 0.4786], ["C", "2a", 0.8442, 0.1327, 0.4122], ["C", "2a", 0.8808, 0.3773, 0.1366], ["C", "2a", 0.8853, 0.1103, 0.0456], ["H", "2a", 0.1218, 0.0424, 0.8732], ["H", "2a", 0.1811, 0.2474, 0.2202], ["H", "2a", 0.1728, 0.4363, 0.6375], ["H", "2a", 0.2457, 0.4608, 0.52], ["H", "2a", 0.2764, 0.187, 0.4933], ["H", "2a", 0.4035, 0.4373, 0.1914], ["H", "2a", 0.484, 0.0386, 0.6012], ["H", "2a", 0.5033, 0.2143, 0.6896], ["H", "2a", 0.5478, 0.2912, 0.0459], ["H", "2a", 0.5581, 0.3745, 0.9121], ["H", "2a", 0.5625, 0.4958, 0.0388], ["H", "2a", 0.6032, 0.1683, 0.4483], ["H", "2a", 0.7154, 0.3427, 0.4323], ["H", "2a", 0.7039, 0.1292, 0.9471], ["H", "2a", 0.8828, 0.4494, 0.8237], ["H", "2a", 0.8611, 0.1406, 0.802], ["H", "2a", 0.8843, 0.05, 0.1275], ["H", "2a", 0.8874, 0.2292, 0.6001], ["O", "2a", 0.1704, 0.2387, 0.9852], ["O", "2a", 0.3043, 0.0451, 0.7602], ["O", "2a", 0.7904, 0.1662, 0.2927], ["O", "2a", 0.8471, 0.3972, 0.8824], ["O", "2a", 0.9934, 0.4592, 0.2486]], "relaxed_in": "r²SCAN+rVV10", "starting_structure": "a measured one from the Crystallography Open Database"}, "ground_state": {"method": "r²SCAN+rVV10", "program": "dft", "energy_above_hull_meV_per_atom": 170, "magnetic_order": "none"}, "notes_on_the_results": {"notes": ["Electrons, whose edge lies at Γ: 3.55 mₑ at 8° from the normal to the bc plane, 13.8 at 8° from c and 100 along b, with a harmonic mean of 8.24. Their density-of-states mass, with all bands and valleys, is 7.52 mₑ. At the edge's own wavevector, the next band lies 0.24 eV higher. Among the states within 0.1 eV of the edge, that vertical distance falls to about 0.01 eV.", "The remaining notes are on the crystal's structure and ground state.", "Its volume ends 6% smaller than in the measured structure from which it began. The calculation leaves out thermal and zero-point expansion."], "on_the_method": {"known_error": "We have no test on crystals of molecules or on bands as narrow as its electrons' and holes', whose masses depend strongly on the functional, and whose real carriers often hop as small polarons."}}, "run_times": {"this_property": ["r²SCAN+rVV10 single point with band energies, 5 runs (70 atoms, 3×3×3 k-mesh): from 13 s (bands at 33 k-points) to 2.5 min (bands at 320 k-points) on 16 vCPUs, summing to 4.9 min.", "BoltzTraP2, band interpolation and Boltzmann transport (70 atoms, 8 bands, 466 irreducible k-points): 5 s on 4 vCPUs (AMD EPYC).", "Together these used 79 vCPU-minutes."]}}